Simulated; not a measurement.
{"material": "amorphous SiO₂/largely crystalline HfO₂ with an oxide layer of 75% Na and 25% In", "family": "dipole layers between amorphous silica and largely crystalline hafnia", "design": {"dopant": "In", "codopant": "Na", "share": 75}, "added_cations_1e14_per_cm2": {"In": 1.81, "Na": 5.44}, "method": "Learned potentials made this structure. NEP89 quenched the two films, and PET-MAD relaxed them, and then, with every mass set to 25 u, melted the middle of the stack at 5000 K, held it at 3200 K for 4.5 ps, cooled it to 1400 K in 9 ps and then to 100 K, and relaxed it. r²SCAN at 500 eV (PAW, Γ point, dipole correction) then relaxed it for up to 12 steps, towards 0.12 eV/Å. Atoms tagged 0 stayed where the potentials put them, and those tagged 2 moved as one body. The undoped stacks' and crystalline oxides' values were calculated beforehand in the DFT code, with the same PAW files. A threshold shift is the vacuum step of a blank, which is the same stack with a layer of HfO₂, less this stack's.", "check_against_measurements": "This method missed its check: for six elements, differences between mean shifts were 0.32 V off, where 0.25 was allowed and predicting no change gives 0.44. That supports a large change's direction, and not its size. The other quantities are unchecked. No measured shift was compared for In. No measured shift was compared for Na.", "limits": "There is no silicon channel, gate metal or fixed charge, and the layer was put at the interface by hand. The potentials have no explicit long-range electrostatics. PET-MAD's energies favour large dipoles more than r²SCAN's do, so it probably exaggerates differences between layers. The slab's free faces can set its gap. The melt's height is fixed by an assumed volume for each oxide, which the added thickness mostly repeats.", "note": "This is one small glass. Its step scatters from glass to glass by 0.6 to 1.2 V, depending on the layer, so only the mean of many is a prediction. A state's shares are as the DFT code divides it among the atoms, and another division would give other shares.", "zero_of_the_shifts": "The blank only adds HfO₂ to HfO₂, which should shift nothing, yet its vacuum step lies 0.26 ± 0.05 V from that of the stack with no layer, for an unknown cause. So the zero of these shifts is unsure by about that much, and those from the blank were mostly more negative than the measured ones.", "threshold_shift_of_all_cells_V": {"mean": -1.382, "standard_error": 0.087, "cells": 126, "mean_from_the_stack_with_no_layer": -1.115}, "r2SCAN": {"vacuum_step_hafnia_less_silica_eV": 1.291, "slab_gap_eV": 2.779, "highest_filled_state_shares": {"Si": 0.0, "O": 0.95, "Hf": 0.05, "Na": 0.0, "In": 0.0}, "lowest_empty_state_shares": {"Si": 0.29, "O": 0.67, "Hf": 0.0, "Na": 0.03, "In": 0.01}, "threshold_shift_V": -3.313, "largest_force_left_eV_per_angstrom": 0.186, "dopants": {"In": {"effective_coordination_number": 5.04, "oxygen_bond_angstrom": 2.133, "share_of_its_oxygens_on_Si": 0.55, "share_of_its_oxygens_on_Hf": 0.73}, "Na": {"effective_coordination_number": 4.61, "oxygen_bond_angstrom": 2.42, "share_of_its_oxygens_on_Si": 0.57, "share_of_its_oxygens_on_Hf": 0.47}}, "Si_O_Si_bridges": 45, "oxygens_on_one_Si": 8, "O_O_bonds": 0}, "structure_from_the_learned_potentials": {"cell_angstrom": [10.5, 10.5, 28.0], "elements": "Si O Si O Si O Si Si O O O Si O Si O O O Si O O O O Si O Si O O O O Si O O O O O O Si Si Si Si Si O O O O O Si O O O O O O O O O Si O O O Si Si O O O Si O Si O O Si Si O O Hf Hf O O Hf O Hf O O O O Hf Hf O Hf O Hf O O Hf O O O O O Hf O Hf O O O O Hf O O O O Hf O O Hf O O Hf Hf O O Hf O Hf Hf O Hf O O O Hf O O O Hf O O O O O O Hf Hf O Na O O Na O In Na O Na In Na O O Na", "tags": "01010000111111011111110110011001001011101000011110000010000101001101001012122112212112211222111221112121111122121111221112221212122122122212122211111111111111", "positions_angstrom": [[3.743, 9.258, 7.15], [3.852, 4.269, 10.349], [0.996, 9.025, 6.308], [3.866, 1.655, 10.796], [5.669, 6.847, 7.316], [3.729, 0.395, 7.363], [1.188, 6.043, 5.989], [9.689, 3.949, 5.757], [8.479, 9.295, 12.637], [2.1, 7.936, 13.159], [7.592, 4.055, 12.942], [8.775, 1.34, 9.219], [1.525, 7.88, 10.358], [0.665, 3.043, 9.98], [6.398, 7.084, 8.741], [7.897, 6.655, 12.911], [4.812, 8.435, 14.303], [6.972, 5.411, 12.27], [1.142, 2.366, 11.363], [8.504, 0.278, 10.422], [5.457, 5.687, 12.584], [1.975, 5.75, 11.708], [3.985, 4.706, 6.11], [8.144, 1.456, 12.742], [5.231, 10.01, 14.1], [5.349, 4.508, 5.184], [6.988, 3.467, 7.018], [9.559, 2.571, 9.936], [4.253, 0.627, 14.76], [10.188, 5.199, 8.423], [9.614, 4.097, 7.385], [0.032, 0.22, 12.186], [8.946, 6.193, 8.707], [3.477, 3.138, 6.348], [0.391, 4.637, 9.757], [4.702, 2.614, 8.43], [4.103, 1.52, 12.527], [8.722, 7.784, 12.075], [3.619, 2.844, 9.701], [4.295, 1.884, 7.046], [6.986, 2.55, 13.227], [2.595, 9.152, 6.0], [4.532, 5.652, 7.36], [8.241, 4.316, 5.052], [0.747, 9.041, 7.919], [2.038, 2.759, 9.073], [1.387, 7.208, 11.907], [8.152, 7.843, 10.552], [10.269, 7.36, 12.187], [8.18, 1.117, 6.014], [0.695, 7.567, 5.642], [9.844, 1.242, 8.023], [0.072, 10.287, 5.82], [0.232, 5.026, 5.171], [1.615, 10.452, 10.077], [2.716, 5.594, 5.585], [6.854, 4.629, 5.866], [5.634, 1.477, 6.233], [7.288, 1.22, 8.424], [5.648, 2.394, 12.334], [9.772, 1.103, 6.372], [8.908, 0.246, 12.031], [5.046, 8.304, 6.813], [3.22, 8.6, 8.543], [7.306, 5.394, 10.65], [7.676, 6.594, 9.633], [6.85, 6.189, 6.376], [1.743, 9.041, 9.255], [0.929, 5.877, 7.6], [10.278, 2.436, 5.573], [1.451, 0.763, 11.522], [7.044, 1.832, 6.928], [4.745, 9.991, 17.058], [3.09, 3.081, 20.935], [5.958, 1.427, 16.392], [1.842, 6.573, 22.522], [5.945, 4.828, 22.945], [7.025, 8.592, 18.512], [2.882, 0.248, 16.388], [0.695, 4.824, 22.948], [1.842, 3.076, 22.522], [1.883, 0.375, 18.051], [8.34, 3.075, 20.936], [9.733, 6.409, 17.17], [4.543, 1.317, 19.304], [9.753, 8.323, 21.418], [7.092, 3.076, 22.522], [6.952, 0.518, 18.042], [3.512, 3.048, 18.647], [0.697, 8.324, 22.942], [4.504, 8.328, 21.417], [5.619, 10.077, 21.132], [4.358, 4.77, 19.337], [2.682, 3.628, 15.462], [1.548, 1.701, 15.763], [0.697, 1.326, 22.945], [8.339, 6.579, 20.935], [4.39, 8.258, 19.273], [9.769, 10.381, 17.131], [3.203, 7.402, 14.872], [3.138, 4.829, 22.894], [8.254, 6.721, 18.501], [0.368, 6.572, 21.132], [6.642, 2.932, 17.459], [4.013, 2.102, 16.779], [6.684, 2.37, 14.784], [5.395, 9.986, 18.927], [9.539, 8.32, 19.259], [0.37, 3.076, 21.131], [3.088, 10.075, 20.934], [0.992, 4.493, 15.787], [9.754, 4.824, 21.419], [9.486, 1.39, 19.263], [7.159, 5.098, 18.777], [8.64, 10.051, 18.711], [4.266, 7.097, 16.673], [8.389, 1.329, 22.893], [1.84, 10.074, 22.519], [0.452, 4.93, 17.689], [6.55, 10.074, 15.096], [1.55, 3.135, 18.384], [9.754, 1.326, 21.418], [5.946, 1.326, 22.947], [7.09, 6.577, 22.521], [8.133, 3.38, 18.757], [3.139, 8.326, 22.892], [3.627, 6.469, 18.531], [3.138, 1.328, 22.887], [9.551, 3.231, 17.307], [8.386, 4.827, 22.89], [4.504, 4.827, 21.418], [9.631, 4.863, 19.308], [8.389, 8.326, 22.894], [8.338, 10.077, 20.936], [0.321, 1.58, 17.543], [5.618, 3.076, 21.133], [3.089, 6.576, 20.935], [5.947, 8.329, 22.944], [3.213, 5.405, 14.439], [0.366, 10.075, 21.132], [5.12, 0.035, 12.562], [4.506, 1.326, 21.416], [7.092, 10.076, 22.523], [5.618, 6.578, 21.13], [5.868, 4.943, 16.804], [2.602, 0.55, 12.606], [7.278, 6.75, 16.58], [2.71, 5.949, 9.405], [3.5, 4.496, 17.081], [6.078, 8.311, 16.345], [5.959, 0.591, 10.468], [3.427, 2.85, 13.395], [8.862, 5.839, 15.155], [3.657, 4.726, 12.413], [0.766, 8.444, 17.729], [2.199, 8.929, 15.76], [1.743, 6.403, 18.271], [0.957, 9.785, 14.068]]}, "structure_after_r2SCAN": {"cell_angstrom": [10.5, 10.5, 28.0], "elements": "Si O Si O Si O Si Si O O O Si O Si O O O Si O O O O Si O Si O O O O Si O O O O O O Si Si Si Si Si O O O O O Si O O O O O O O O O Si O O O Si Si O O O Si O Si O O Si Si O O Hf Hf O O Hf O Hf O O O O Hf Hf O Hf O Hf O O Hf O O O O O Hf O Hf O O O O Hf O O O O Hf O O Hf O O Hf Hf O O Hf O Hf Hf O Hf O O O Hf O O O Hf O O O O O O Hf Hf O Na O O Na O In Na O Na In Na O O Na", "tags": "01010000111111011111110110011001001011101000011110000010000101001101001012122112212112211222111221112121111122121111221112221212122122122212122211111111111111", "positions_angstrom": [[3.743, 9.258, 7.15], [3.874, 4.31, 10.232], [0.996, 9.025, 6.308], [3.874, 1.696, 10.792], [5.669, 6.847, 7.316], [3.729, 0.395, 7.363], [1.188, 6.043, 5.989], [9.689, 3.949, 5.757], [8.523, 9.224, 12.634], [2.04, 7.962, 12.948], [7.673, 3.998, 12.803], [8.781, 1.306, 9.224], [1.422, 7.817, 10.239], [0.645, 3.001, 9.998], [6.398, 7.084, 8.741], [7.85, 6.603, 12.851], [4.742, 8.42, 13.993], [6.975, 5.348, 12.21], [1.107, 2.285, 11.361], [8.594, 0.174, 10.362], [5.467, 5.57, 12.569], [1.935, 5.709, 11.556], [3.985, 4.706, 6.11], [8.231, 1.409, 12.632], [5.329, 9.916, 13.719], [5.349, 4.508, 5.184], [6.988, 3.467, 7.018], [9.525, 2.55, 9.942], [4.438, 0.735, 14.243], [10.188, 5.199, 8.423], [9.614, 4.097, 7.385], [0.071, 0.102, 12.211], [8.946, 6.193, 8.707], [3.477, 3.138, 6.348], [0.357, 4.591, 9.744], [4.702, 2.614, 8.43], [4.15, 1.436, 12.552], [8.696, 7.716, 12.042], [3.607, 2.844, 9.698], [4.295, 1.884, 7.046], [7.084, 2.495, 13.124], [2.595, 9.152, 6.0], [4.532, 5.652, 7.36], [8.241, 4.316, 5.052], [0.747, 9.041, 7.919], [2.019, 2.745, 9.079], [1.323, 7.15, 11.784], [8.118, 7.834, 10.53], [10.215, 7.223, 12.089], [8.18, 1.117, 6.014], [0.695, 7.567, 5.642], [9.844, 1.242, 8.023], [0.072, 10.287, 5.82], [0.232, 5.026, 5.171], [1.624, 10.42, 10.078], [2.716, 5.594, 5.585], [6.854, 4.629, 5.866], [5.634, 1.477, 6.233], [7.288, 1.22, 8.424], [5.704, 2.286, 12.328], [9.772, 1.103, 6.372], [8.967, 0.155, 11.983], [5.046, 8.304, 6.813], [3.22, 8.6, 8.543], [7.277, 5.354, 10.584], [7.668, 6.58, 9.624], [6.85, 6.189, 6.376], [1.734, 9.032, 9.249], [0.929, 5.877, 7.6], [10.278, 2.436, 5.573], [1.467, 0.686, 11.562], [7.044, 1.832, 6.928], [4.677, 10.035, 16.597], [3.071, 3.01, 20.483], [5.884, 1.414, 16.102], [1.822, 6.502, 22.07], [5.926, 4.756, 22.494], [7.004, 8.532, 18.023], [2.791, 0.258, 15.907], [0.676, 4.753, 22.496], [1.823, 3.004, 22.07], [1.84, 0.362, 17.566], [8.321, 3.003, 20.484], [9.724, 6.368, 16.732], [4.495, 1.237, 18.846], [9.734, 8.252, 20.966], [7.073, 3.004, 22.07], [6.928, 0.471, 17.644], [3.483, 2.985, 18.239], [0.678, 8.253, 22.49], [4.485, 8.256, 20.965], [5.6, 10.006, 20.68], [4.354, 4.693, 18.907], [2.56, 3.604, 15.143], [1.438, 1.676, 15.311], [0.678, 1.254, 22.493], [8.32, 6.507, 20.483], [4.368, 8.193, 18.827], [9.729, 10.325, 16.616], [3.133, 7.414, 14.613], [3.119, 4.758, 22.442], [8.245, 6.669, 18.044], [0.348, 6.501, 20.68], [6.356, 2.898, 17.282], [3.895, 2.096, 16.318], [6.893, 2.386, 14.697], [5.333, 9.915, 18.479], [9.518, 8.273, 18.801], [0.351, 3.004, 20.679], [3.069, 10.004, 20.482], [0.833, 4.441, 15.397], [9.735, 4.752, 20.967], [9.492, 1.298, 18.801], [7.144, 5.063, 18.361], [8.622, 9.991, 18.246], [4.285, 7.064, 16.324], [8.37, 1.258, 22.441], [1.822, 10.003, 22.067], [0.44, 4.936, 17.309], [6.594, 9.974, 14.754], [1.505, 3.082, 17.901], [9.736, 1.255, 20.966], [5.927, 1.254, 22.495], [7.071, 6.505, 22.069], [8.035, 3.334, 18.362], [3.12, 8.254, 22.44], [3.594, 6.388, 18.152], [3.119, 1.256, 22.435], [9.402, 3.175, 16.862], [8.367, 4.756, 22.438], [4.485, 4.756, 20.966], [9.609, 4.79, 18.865], [8.37, 8.255, 22.442], [8.319, 10.006, 20.484], [0.234, 1.589, 17.081], [5.599, 3.005, 20.681], [3.07, 6.505, 20.483], [5.928, 8.257, 22.492], [3.076, 5.434, 14.197], [0.346, 10.003, 20.68], [5.2, -0.135, 12.18], [4.487, 1.254, 20.964], [7.073, 10.005, 22.071], [5.599, 6.506, 20.678], [5.783, 4.905, 16.417], [2.666, 0.494, 12.564], [7.271, 6.615, 16.148], [2.692, 5.962, 9.367], [3.389, 4.509, 16.73], [6.098, 8.206, 15.946], [5.898, 0.687, 10.304], [3.414, 2.867, 13.245], [8.889, 5.225, 14.906], [3.635, 4.725, 12.277], [0.952, 8.545, 17.614], [2.094, 8.888, 15.5], [1.715, 6.407, 17.868], [0.011, 9.415, 14.541]]}, "run_times": ["melt and quench of 2 cells with the learned potential PET-MAD, 64 runs (158 atoms): 2,750 to 7,012 s each on 4 vCPUs (AMD EPYC, Intel Xeon).", "r²SCAN relaxation, 126 runs (158 atoms): 117 to 786 s each on 16 vCPUs (AMD EPYC, Intel Xeon).", "HSE06 single point, 4 runs (158 atoms): 365 to 646 s each on 16 vCPUs (AMD EPYC)."]}